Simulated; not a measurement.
{"formula": "LaCo3", "space_group": "R-3m", "property": "orbital make-up of the electronic states", "method": {"name": "r²SCAN, with Löwdin's projections of the states", "program": "our DFT code", "known_error": "In our tests on 61 crystals, our DFT code and VASP agreed within 0.05 eV on a centre and 1 point on a share nine times in ten, but another choice of orbitals often changes a share by 10 to 60% of itself, and typically moves a centre by 0.1 eV, or by 0.3 for an early metal's d and 0.7 for a metal's p."}, "notes": ["Our DFT code projects the states on free atoms' orbitals, made orthogonal by Löwdin's method, and our own script averages over energy, so counts and shares are approximate.", "A shell's centre is the mean energy of the middle 80% of its filled states, over all its element's atoms, and its marks are the means around their 10% and 90% points. Its count includes its share of the bonds, so a formally empty shell has one too.", "Energies are from the Fermi level, and states are counted down to −12 eV, or −17 for La 5d. A shell may have gaps between its marks, so its centre is a mean and needn't be a level. Weight in a distant band can pull a mark far out, and the centre too.", "Densities of states are of both spins, and are converged to about 5%, except beside narrow peaks and in dips. Those at the Fermi level are averaged over about 0.1 eV, so beside a steep edge they take in its tail.", "The rest of the states lies in shells that aren't named, such as most elements' outer s, or in no orbital, as between the atoms. Most metals' empty p shells aren't projected on, so their neighbours' counts and shares take in part of that weight.", "The d shell of La is wide enough to take in part of the neighbours' states, so its weight in the filled states and at the Fermi level can be too high.", "The f shell of La is empty in the free atom, so its count is mixed in from other states, and its weight in the filled states and at the Fermi level depends much on the projection.", "The remaining notes are on the crystal's structure and ground state.", "r²SCAN can give a metal moments that are too large, or that the real one lacks, and can choose the wrong order."], "caution": "The crystal's structure or ground state is in some doubt; see the notes after the results.", "structure": {"cell": {"a": 4.073, "c": 15.129}, "sites": [["La", "3a", 0, 0, 0], ["Co", "3b", 0, 0, 0.5], ["Co", "6c", 0, 0, 0.1865]], "relaxed_in": "r²SCAN", "starting_structure": "a calculated one from the Alexandria database"}, "values": {"filled_shells": {"La 5d": {"electrons_per_atom": 2.3, "centre_eV": -2.33, "lower_mark_eV": -4.8, "upper_mark_eV": -0.5}, "La 4f": {"electrons_per_atom": 0.2, "centre_eV": -1.86, "lower_mark_eV": -3.8, "upper_mark_eV": -0.5}, "Co 3d": {"electrons_per_atom": 7.7, "centre_eV": -2.68, "lower_mark_eV": -4.5, "upper_mark_eV": -1.1}}, "states_at_the_fermi_level_per_eV_per_atom": 0.81, "mean_states_per_eV_per_atom_in_ranges_from_the_fermi_level": {"−1.5 to 0 eV": 0.82, "−0.3 to 0 eV": 0.63, "0 to 0.3 eV": 0.97, "0 to 1.5 eV": 1.23}, "shares_at_the_fermi_level_percent": {"Co 3d": 60, "La 5d": 23, "La 4f": 2, "the rest": 16}, "states_at_the_fermi_level_per_eV_per_atom_of_its_element": {"La 5d": 0.73, "La 4f": 0.064, "Co 3d": 0.64}}, "ground_state": {"method": "r²SCAN", "program": "our DFT code", "energy_above_hull_meV_per_atom": 0, "magnetic_order": "antiferromagnetic"}, "notes_on_the_results": {"notes": ["Within 1.5 eV of the Fermi level the density of states, per eV and atom and averaged over about 0.1 eV, is highest (1.86) at +1.05 eV. Within 1.5 eV of the Fermi level it is lowest (0.42) at −0.35 eV.", "The remaining notes are on the crystal's structure and ground state.", "Learned potentials relaxed some other structures of this formula and put them higher, and DFT didn't calculate them, so one may still be lower."]}, "run_times": {"this_property": ["Our DFT code, r²SCAN single point with density of states (8 atoms, 10×10×10 k-mesh, 19×19×19 k-mesh for the density of states, spin-polarised): 57 s on 16 vCPUs (AMD EPYC)."]}}